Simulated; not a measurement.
{"formula": "FeTiO3", "space_group": "Cmcm", "property": "effective masses", "method": {"name": "r²SCAN+U without spin–orbit coupling or phonons, as the bare bands' conductivity masses, averaged over each edge's carriers at 300 K", "program": "The DFT code and BoltzTraP2 26.3.1"}, "notes": ["A carrier's mass is the harmonic mean over directions.", "The distance to the next band is the least at one k-point, among the states within 0.1 eV of the edge.", "The moments are held in their order, which a real crystal may have lost at 300 K. Another order, even of nearly the same energy, can halve or double a heavy mass.", "Values are capped at 50 mₑ. A heavier mass is only rough, and the interpolation's noise can make it far too light.", "These masses can depend strongly on the U, and with the same U two codes differed by a quarter in one of our tests. Real carriers in such a crystal may hop as small polarons, which are left out.", "The remaining notes are on the crystal's structure and ground state.", "In our tests on oxides, the gap in r²SCAN with a U missed measured ones by 0.5 eV on average, and was about as often too wide as too narrow.", "r²SCAN+U can choose the wrong magnetic order, or give one to a crystal that really has none."], "caution": "Some of these results are doubtful; see the notes after them.", "values": {"electron_mass_mₑ": 2.5, "electron_masses_by_direction_mₑ": {"along c": 1.5, "along a": 2.0, "along b": 36}, "electron_density_of_states_mass_mₑ": 2.9, "effective_density_of_conduction_states_at_300_K_per_cm3": 1.3e+20, "distance_to_the_next_conduction_band_of_its_spin_eV": 0.03, "hole_mass_mₑ": 25, "hole_masses_by_direction_mₑ": {"along c": 17, "along a": 17, "along b": "over 50"}, "hole_density_of_states_mass_mₑ": 22, "effective_density_of_valence_states_at_300_K_per_cm3": 2.5e+21, "distance_to_the_next_valence_band_of_its_spin_eV": 0.0}, "structure": {"cell": {"a": 5.336, "b": 10.399, "c": 5.336}, "sites": [["Fe", "4c", 0, 0.0873, 0.25], ["Ti", "4c", 0, 0.4349, 0.25], ["O", "4c", 0, 0.2695, 0.25], ["O", "8e", 0.2626, 0, 0]], "relaxed_in": "r²SCAN+U (U = 2.5 eV on Fe and 1.4 eV on Ti)", "starting_structure": "a calculated one from the Alexandria database"}, "ground_state": {"method": "r²SCAN+U", "program": "dft", "energy_above_hull_meV_per_atom": 76, "magnetic_order": "antiferromagnetic"}, "notes_on_the_results": {"notes": ["Holes: 16.6 mₑ along c, 16.9 along a and over 8500 along b, with a harmonic mean of 25.1. Their density-of-states mass, with all bands and valleys, is 21.6 mₑ. At the edge's own wavevector, the next band of its spin lies 0.17 eV lower. Among the states within 0.1 eV of the edge, that vertical distance falls to zero.", "The magnetic cell is twice as large as the crystal's primitive cell. That folds the bands, so the next band can be the same one, brought from another wavevector.", "The remaining notes are on the crystal's structure and ground state.", "The crystal lies 76 meV per atom above another structure of this formula, one from the Materials Project in space group P-1."], "on_the_method": {"known_error": "We have no test on magnets or on bands as narrow as its holes', whose masses depend strongly on the functional and the U, and whose real carriers often hop as small polarons."}}, "run_times": {"this_property": ["r²SCAN+U single point with band energies, 6 runs (20 atoms, 150 k-points, spin-polarised): from 13 s (bands at 42 k-points) to 88 s (bands at 320 k-points) on 16 vCPUs, summing to 4.8 min.", "BoltzTraP2, band interpolation and Boltzmann transport (20 atoms, 10 bands, 447 irreducible k-points): 6 s on 4 vCPUs (AMD EPYC).", "Together these used 77 vCPU-minutes."]}}